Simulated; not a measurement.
{"property": "binding energies and charge levels of a defect pair", "host": "bulk 2H-MoS₂", "formula": "MoS2", "space_group": "P6_3/mmc", "defect": "Cl on a site of S next to Se on a site of S", "symbol": "Cl_S–Se_S", "method": "The defects' values and the gaps are calculated by DFT, and not measured. The main ones are the hybrid HSE06's, with r²SCAN's beside them where those were obtained. The program is the DFT code, a plane-wave PAW code, at 420 eV, with one mean-value k-point in each supercell. In every functional the cell is held at the measured lattice, and the host's sites and the distances between them are r²SCAN's. At each charge r²SCAN relaxed many starts in the small cell (sites, bonds made or broken, spins and random moves), and the best of those in the main cell. HSE06 then relaxed the best few at the charges that might be stable, with further starts where a carrier might settle on one atom. Charged cells have Kumagai and Oba's correction (Phys. Rev. B 89, 195205), by our own code, with the static permittivity. Band edges are the perfect crystal's in the same functional, a hybrid's from a coarse mesh plus r²SCAN's change to a fine one, and they aren't shifted to the measured gap. As a check of the size, r²SCAN's lowest structures were relaxed again in the large cell. There is no spin–orbit coupling, dispersion term or vibrational energy. Each run's spin is collinear and fixed. Open shells with no net spin were tried only on dangling bonds in a covalent crystal, or where some moments had turned over by themselves. Holes on separate anions were mostly tried only with parallel spins, so their net spin is undecided.", "known_error": "Against 60 measured levels of pairs, most of them in Si and none a deep one in an oxide, this method's HSE06 missed by 0.09 eV on average and by at most 0.42, so close levels or spins may be in the wrong order, and 14 of the 60 came out metastable or at or beyond a band's edge. Against 18 measured binding energies HSE06 missed by 0.21 eV on average and by at most 0.74, nearly always binding too strongly. Other functionals' values weren't checked against measurements. Levels in wide-gap oxides and nitrides are probably less sure, since they move with the share of exact exchange. The large cell moved about 95% of r²SCAN's levels and bindings by 0.09 eV or less, though it tends to move a layered host's further. Searching 61 defects again, with three times the random moves, found a lower state in HSE06 for 5 of them, by 0.2 to 0.5 eV, and at 7 of 183 stable charges.", "definitions": "The two parts are nearest neighbours of their kinds of site, and an interstitial lies beside its partner or on an atom beside it. A binding energy is the separate parts' energy less the pair's, so it's positive where they attract. At a fixed charge the parts share it in the cheapest way that their counted states allow, which may leave a hole (h⁺) or an electron (e⁻) to the crystal. At a given Fermi level each has its own stable charge, and electrons come and go at that level. A neutral defect is the lowest of its neutral state and its charged ones with their carriers given to the crystal, at the band's edge or self-trapped. Each charge has the lowest sites, shape and spin that were found for it, so a level may join states on unlike sites. Levels are thermodynamic. Stable charges, structures and unlabelled values are HSE06's. A level at or just beyond an edge is of a localised state, and may lie inside the real gap, above all where HSE06's is too narrow. Another functional's values are for the same charges, from its own valence band, and may lie outside its own gap. They're left out where no such state was obtained in it, or its lowest isn't counted. A state isn't counted if a carrier has over 30% of its weight spread on the far half of the atoms, so shallow, hydrogen-like levels are missing, and such a donor or acceptor shows as charged across the gap. Nor is one in which the host breaks down at an extreme charge, by joining its anions with more holes than the parts bring or by further atoms leaving their sites, though most that have a milder charge's shape do count, as do most pairs with v_O at +2. Such states weren't searched in full. A state's energy is its cell's less the perfect cell's, with its electrons exchanged at the valence band's top and no reservoir for its atoms. Its nearest atoms are in Å from its middle. An atom's moment is the spin in its share of the cell, which can be a neighbour's dangling bond's. A small v is a vacancy.", "notes_with_values_in_HSE06_unless_they_name_another_method": ["Some of these results are doubtful; see the notes after them."], "band_gap_eV": {"HSE06": 1.44, "r2SCAN": 1.0}, "binding_energies": {"at_fixed_charge": [{"reaction": "Cl_S(+1) + Se_S(0) → Cl_S–Se_S(+1)", "binding_eV": {"HSE06": 0.0, "r2SCAN": 0.0, "r2SCAN_in_the_large_cell": -0.01}}, {"reaction": "Cl_S(0) + Se_S(0) → Cl_S–Se_S(0)", "binding_eV": {"HSE06": -0.01, "r2SCAN": -0.02, "r2SCAN_in_the_large_cell": -0.01}}], "by_fermi_level_in_HSE06": [{"fermi_level": "the valence band's top", "reaction": "Cl_S(+1) + Se_S(0) → Cl_S–Se_S(+1)", "binding_eV": {"HSE06": 0.0}}, {"fermi_level": "mid-gap", "reaction": "Cl_S(+1) + Se_S(0) → Cl_S–Se_S(+1)", "binding_eV": {"HSE06": 0.0}}, {"fermi_level": "the conduction band's bottom", "reaction": "Cl_S(0) + Se_S(0) → Cl_S–Se_S(0)", "binding_eV": {"HSE06": -0.01}}], "between_neutral_defects_in_HSE06": {"binding_eV": {"HSE06": -0.01}, "with_their_carriers_in_the_crystal": []}, "further_apart_in_r2SCAN": {"charge": 1, "about": "Some pairings beyond nearest neighbours, on the nearest pair's kinds of site, each relaxed once at its spin, with no search. A negative energy means that it's bound more strongly.", "pairings": [{"sites_apart_Å": 4.44, "energy_above_the_nearest_pair_eV": {"r2SCAN": -0.03}}, {"sites_apart_Å": 4.77, "energy_above_the_nearest_pair_eV": {"r2SCAN": 0.01}}]}}, "stable_charges_in_HSE06": [1, 0], "charge_transition_levels": [{"transition": "(+1/0)", "above_valence_band_eV": {"HSE06": 0.9, "r2SCAN": 0.7, "r2SCAN_in_the_large_cell": 0.71}, "below_conduction_band_in_HSE06_eV": 0.54}], "parts_alone": {"Cl_S": {"stable_charges_in_HSE06": [1, 0], "charge_transition_levels": [{"transition": "(+1/0)", "above_valence_band_eV": {"HSE06": 0.89, "r2SCAN": 0.69, "r2SCAN_in_the_large_cell": 0.71}, "below_conduction_band_in_HSE06_eV": 0.55}]}, "Se_S": {"stable_charges_in_HSE06": [0], "charge_transition_levels": []}}, "states": [{"method": "HSE06", "charge": 1, "stable_for_fermi_levels_eV": [0.0, 0.9], "net_spin_μB": 0, "structure": "One Cl lies on a 3-fold site of S, with 3 Mo at 2.44 Å. One Se lies on a 3-fold site of S, with 3 Mo at 2.51 Å, 6 S at 3.18 Å and 1 Cl at 3.23 Å. Those two atoms are 3.23 Å apart.", "energy_eV": {"HSE06": -4744.779}, "of_which_Kumagai_Oba_correction_eV": 0.196, "nearest_atoms": ["Cl 0.00 0.00 -1.61", "Se 0.00 0.00 1.61", "Mo 0.00 -1.87 -0.05", "Mo -1.62 0.94 -0.05", "Mo 1.62 0.94 -0.05", "S 3.18 0.02 1.49", "S -3.18 0.02 1.49", "S 1.58 -2.76 1.49", "S 1.60 2.75 1.49", "S -1.60 2.75 1.49", "S -1.58 -2.76 1.49", "S -3.19 0.00 -1.58", "S 3.19 0.00 -1.58", "S 1.59 -2.76 -1.58", "S 1.59 2.76 -1.58", "S -1.60 2.76 -1.58", "S -1.59 -2.76 -1.58"]}, {"method": "HSE06", "charge": 0, "stable_for_fermi_levels_eV": [0.9, 1.44], "net_spin_μB": 1, "structure": "One Cl lies on a 3-fold site of S, with 3 Mo at 2.46 to 2.75 Å and 2 S at 3.07 Å. One Se lies on a 3-fold site of S, with 3 Mo at 2.50 to 2.51 Å and 7 S at 3.19 Å. Those two atoms are 3.40 Å apart. Its largest moments, in μB, are 0.74 on Mo, 0.10 on Mo and 0.10 on Mo.", "energy_eV": {"HSE06": -4743.878}, "of_which_Kumagai_Oba_correction_eV": 0, "nearest_atoms": ["Cl 0.00 1.00 1.38", "Se 0.00 -1.00 -1.38", "Mo -1.60 1.77 3.07", "Mo 1.60 1.77 3.07", "Mo -1.60 -1.92 -3.06", "Mo 1.60 -1.92 -3.06", "Mo 0.00 0.86 -3.07", "Mo 0.00 -1.07 3.19", "S -1.60 3.61 1.56", "S 1.60 3.61 1.56", "S 3.18 -0.99 -1.53", "S -1.59 -3.75 -1.53", "S 1.59 -3.75 -1.53", "S -3.18 -0.99 -1.53", "S 1.60 1.76 -1.54", "S -1.59 1.76 -1.54", "S 0.00 -1.00 -4.57", "S 3.19 0.83 1.56", "S -3.19 0.83 1.56", "S 0.00 0.83 4.59", "S 1.57 -1.91 1.60", "S -1.58 -1.91 1.60"]}, {"method": "HSE06", "charge": -1, "stable_for_fermi_levels_eV": null, "net_spin_μB": 0, "structure": "One Cl lies 0.47 Å from a 3-fold site of S, with 3 Mo at 2.47 to 3.05 Å and 2 S at 2.95 to 2.96 Å. One Se lies on a 3-fold site of S, with 3 Mo at 2.50 to 2.51 Å and 7 S at 3.19 to 3.20 Å. Those two atoms are 3.38 Å apart.", "energy_eV": {"HSE06": -4742.331}, "of_which_Kumagai_Oba_correction_eV": 0.082}, {"method": "HSE06", "charge": -3, "stable_for_fermi_levels_eV": null, "net_spin_μB": 0, "structure": "One Se lies on a 3-fold site of S, with 3 Mo at 2.52 to 2.54 Å, 6 S at 3.11 to 3.23 Å and 1 Cl at 3.20 Å. One Cl lies 0.55 Å from a 3-fold site of S, with 3 Mo at 2.51 to 3.12 Å, 5 S at 3.00 to 3.16 Å and 1 Se at 3.20 Å. Those two atoms are 3.20 Å apart.", "energy_eV": {"HSE06": -4738.451}, "of_which_Kumagai_Oba_correction_eV": 0.881}], "search": {"charges_tried": [-5, -4, -3, -2, -1, 0, 1, 2, 3], "r2SCAN_relaxations_in_the_small_cell": 315, "r2SCAN_relaxations_in_the_main_cell": 37, "HSE06_relaxations": 7}, "host_crystal": {"lattice": "measured (Physical Review B 65, 0921051, 2002), with the atoms relaxed in r²SCAN", "primitive_cell_Å": ["3.1690 0.0000 0.0000", "-1.5845 2.7444 0.0000", "0.0000 0.0000 12.3240"], "atoms_Å": ["Mo 0.0000 1.8296 3.0810", "Mo 1.5845 0.9148 9.2430", "S 0.0000 1.8296 7.6898", "S 1.5845 0.9148 4.6342", "S 1.5845 0.9148 1.5278", "S 0.0000 1.8296 10.7962"], "static_permittivity_in_r2SCAN_xx_yy_zz": [14.9, 14.9, 6.0], "supercells": {"small": {"atoms": 72, "nearest_image_Å": 11}, "main": {"atoms": 120, "nearest_image_Å": 12.7, "matrix": [[4, 0, 0], [0, -1, -1], [3, 5, 0]], "k_point": [0.23, 0.27, 0.25]}, "large": {"atoms": 240, "nearest_image_Å": 17.6}}}, "notes_on_the_results": {"notes_with_values_in_HSE06_unless_they_name_another_method": ["Cl_S–Se_S(0) has its parts in two layers, facing each other across the gap between them."]}, "run_times": ["search of many r²SCAN relaxations, four at a time, in the small cell, 12 runs (72 atoms): 533 to 2,161 s each on 16 vCPUs (AMD EPYC).", "r²SCAN relaxation, in the main cell, 44 runs: 57 to 540 s each on 8 vCPUs (AMD EPYC, Intel Xeon).", "HSE06 band edges, in the primitive cell (6 atoms): 14 s on 32 vCPUs (AMD EPYC).", "r²SCAN band edges, in the primitive cell, 2 runs (6 atoms): 10 s each on 32 vCPUs (AMD EPYC).", "HSE06 relaxation, in the main cell, 8 runs: 6 to 12 s each on one H100.", "r²SCAN relaxation, in the large cell: 50 s on 32 vCPUs (AMD EPYC).", "r²SCAN relaxation, in the large cell, 3 runs: 5 to 9 s each on one H100."]}